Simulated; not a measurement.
{"formula": "Ca4Ta2O9", "space_group": "Pbcn", "property": "effective masses", "method": {"name": "r²SCAN without spin–orbit coupling or phonons, as the bare bands' conductivity masses, averaged over each edge's carriers at 300 K", "program": "The DFT code and BoltzTraP2 26.3.1"}, "notes": ["A carrier's mass is the harmonic mean over directions.", "The distance to the next band is the least at one k-point, among the states within 0.1 eV of the edge.", "A density-of-states mass gives the effective density of states at 300 K, and can lie under the conductivity mass where a band isn't parabolic.", "Spin–orbit coupling on its heavy atoms can change the masses markedly.", "The remaining notes are on the crystal's structure and ground state.", "In a wide-gap oxide of Ti, V, Nb, Ta, Mo or W, the gap in r²SCAN is typically 0 to 15% below the measured edge of absorption, by our tests."], "caution": "Some of these results are doubtful; see the notes after them.", "structure": {"cell": {"a": 9.781, "b": 5.646, "c": 14.717}, "sites": [["Ca", "8d", 0.1646, -0.0005, 0.2046], ["Ca", "8d", 0.1639, 0.0062, 0.4879], ["Ta", "8d", 0.0038, 0.5024, 0.8536], ["O", "4c", 0, 0.7556, 0.25], ["O", "8d", 0.0145, 0.1885, 0.0929], ["O", "8d", 0.1311, 0.3686, 0.2541], ["O", "8d", 0.1455, 0.3568, 0.9179], ["O", "8d", 0.1586, 0.3393, 0.5986]], "relaxed_in": "r²SCAN", "starting_structure": "a calculated one from the Materials Project"}, "values": {"electron_mass_mₑ": 4.7, "electron_masses_by_direction_mₑ": {"along c": 3.6, "along a": 5.3, "along b": 5.7}, "electron_density_of_states_mass_mₑ": 4.5, "effective_density_of_conduction_states_at_300_K_per_cm3": 2.4e+20, "conduction_bottom_at": "Γ", "distance_to_the_next_conduction_band_eV": 0.0, "hole_mass_mₑ": 14, "hole_masses_by_direction_mₑ": {"along b": 7.0, "along a": 23, "along c": 30}, "hole_density_of_states_mass_mₑ": 11, "effective_density_of_valence_states_at_300_K_per_cm3": 8.8e+20, "valence_top_at": "Γ", "distance_to_the_next_valence_band_eV": 0.0}, "ground_state": {"method": "r²SCAN", "program": "dft", "energy_above_hull_meV_per_atom": 57, "magnetic_order": "none"}, "notes_on_the_results": {"notes": ["A check of the slopes at some points suggests that the interpolation makes the electrons about 10% too heavy.", "A check of the slopes at some points suggests that the interpolation makes the holes about 9% too heavy.", "The remaining notes are on the crystal's structure and ground state.", "The crystal lies 57 meV per atom above another structure of this formula, one from the Materials Project in space group P2_1/c."], "on_the_method": {"known_error": "We have no test on bands as narrow as its electrons' and holes', whose masses depend strongly on the functional, and whose real carriers often hop as small polarons."}}, "run_times": {"this_property": ["r²SCAN single point with band energies, 6 runs (60 atoms, 12 k-points): from 26 s (bands at 45 k-points) to 4.4 min (bands at 320 k-points) on 16 vCPUs, summing to 16 min.", "BoltzTraP2, band interpolation and Boltzmann transport (60 atoms, 31 bands, 308 irreducible k-points): 10 s on 4 vCPUs (Intel Xeon).", "Together these used 4.2 vCPU-hours."]}}